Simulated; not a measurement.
{"formula": "AlVO4", "space_group": "P2/c", "property": "large polarons", "method": {"name": "r²SCAN, by Fröhlich's model and Feynman's solution of it, from the band masses, the Born charges and the vibrations at Γ", "program": "dft", "known_error": "In our tests on six simple semiconductors and halides, the electrons' coupling lay within 20% of the value that follows from measurements in five (listed by Devreese, arXiv:cond-mat/0004497) and was half of it in CuCl (whose measured phonon we took from memory), and holes, edges of d or f bands and compounds of Pb, Bi or Po weren't tested."}, "notes": ["Masses are in electron masses, at the polar phonons' energy from each band edge, and α is the Fröhlich coupling. The model leaves out short-range forces, which can trap a carrier whatever its α.", "Here k is in the reciprocal vectors of the cell that is given.", "The remaining notes are on the crystal's structure and ground state.", "The gap in r²SCAN is typically 20 to 30% too narrow, by our tests."], "caution": "The crystal's structure or ground state is in some doubt; see the notes after the results.", "structure": {"cell": {"a": 4.346, "b": 5.354, "c": 4.693, "beta": 90.03}, "sites": [["Al", "2e", 0, 0.1626, 0.25], ["V", "2f", 0.5, 0.6771, 0.25], ["O", "4g", 0.2325, 0.1203, 0.5881], ["O", "4g", 0.2721, 0.3807, 0.0736]], "relaxed_in": "r²SCAN", "starting_structure": "a guess, made by putting other elements into a known structure and scaling its cell"}, "values": {"electron_frohlich_coupling": 2.6, "electron_polaron_binding_meV": 244, "electron_polaron_mass_m_e": 5.8, "hole_frohlich_coupling": 1.94, "hole_polaron_binding_meV": 180, "hole_polaron_mass_m_e": 2.1, "mean_longitudinal_polar_phonon_meV": 90}, "ground_state": {"method": "r²SCAN", "program": "dft", "energy_above_hull_meV_per_atom": 63, "magnetic_order": "none"}, "notes_on_the_results": {"notes": ["ε∞ is 6.27 and ε₀ is 31.7, and 1/ε∞ − 1/ε₀, as a mean over directions, is 0.127. The longitudinal polar modes that screen most lie between 54 and 107 meV.", "Electrons, at the zone-boundary point k = (0, 0.5, 0): the conductivity mass is 3.2, and α uses ⟨√m⟩² = 2.7. Summed over the polar modes, α is 2.60, and with a mean phonon of 91 meV the length √(ħ/2mω) is 3.9 Å. The polaron is bound by 244 meV, and its mass is 5.8. With the band's anisotropy, the coupling adds to the polaron's mass, to first order, as α = 2.95 would in a round band. By direction and band, the masses run from about 1.4 to 6.1 or more, so one mass stands for them only roughly. So heavy a carrier, with so short a length, may really be a small polaron, which this model doesn't describe. The band is no ellipsoid, and by a rough estimate its warping could change the polaron's mass by a tenth to a fifth.", "Holes, at Γ: the conductivity mass is 1.3, and α uses ⟨√m⟩² = 1.5. Summed over the polar modes, α is 1.94, and with a mean phonon of 91 meV the length √(ħ/2mω) is 5.3 Å. That is only a few atomic spacings, so the model's values are rough. The polaron is bound by 180 meV, and its mass is 2.1. With the band's anisotropy, the coupling adds to the polaron's mass, to first order, as α = 2.58 would in a round band. By direction and band, the masses run from about 0.60 to 17 or more, so one mass stands for them only roughly. Many carriers would lie further from the edge than the band was followed, so the conductivity mass and the polaron's mass are rough. At the zone-boundary point k = (0, 0.5, 0) the valence bands are within 0.05 eV of this edge, which a parabola with that conductivity mass wouldn't be, so the holes' values are rough.", "Each band within 0.12 eV of an edge is calculated out to 0.4 Å⁻¹ from it, and interpolated smoothly between the calculated directions. The conductivity mass is from the carriers' mean squared speed in those bands, by Boltzmann's weights. Their kT is set to two fifths of the phonons' energy, so that a parabolic band's current would be carried at that energy.", "For the coupling and the range of masses, a band is taken as a parabola in each direction, which understates α and the polaron's mass where it flattens further out. Where it doesn't reach the phonons' energy, the parabola is fitted where it comes nearest to that, and is rough. In the coupling, a split-off band counts by its Boltzmann factor at 300 K, or is left out if it's over 0.04 eV away and flat in some direction. A polaron's mass is the conductivity mass times the factor that Feynman's whole solution gives for the ellipsoid that best fits its band.", "The remaining notes are on the crystal's structure and ground state.", "The crystal lies 63 meV per atom above another structure of this formula, one from the Materials Project in space group P-1."]}, "run_times": {"this_property": ["r²SCAN DFPT Γ-point phonons, permittivity and Born charges with their ground state (12 atoms, 150 k-points, further k-points of its own for the field's response): 21 s on 16 vCPUs (Intel Xeon).", "r²SCAN single point with band energies, 4 runs (12 atoms, 90 k-points): from 7 s (bands at 10 k-points) to 17 s (bands at 105 k-points) on 4 vCPUs (Intel Xeon), summing to 47 s.", "r²SCAN single point with band energies (12 atoms, 90 k-points, bands at 169 k-points): 19 s on 4 vCPUs (Intel Xeon).", "Together these used 10 vCPU-minutes."]}}